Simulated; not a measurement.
{"formula": "Y5Hf3N8", "space_group": "R-3m", "property": "surface energy and work function", "of": {"face": "(0 0 0 1)", "terminations": ["half a plane of Y, with 4 N at 1.48 Å beneath it as cut", "half a plane of Y, with 4 N at 1.48 Å beneath it as cut"]}, "method": {"name": "r²SCAN on a slab", "program": "dft", "known_error": "In our r²SCAN tests, work functions were 0.2 eV too low on average and up to 0.7 (37 faces of 16 crystals), and five elements' mean surface energies within 21% of measurement; compounds' are untested."}, "notes": ["The surface stress is rough: in our test on one face of a metal, it went from 0.8 to 1.9 N/m with the mesh and the thickness.", "The cut leaves half of one plane on each side, and a face that ends in a whole plane can have very different values.", "The cut breaks 31.1 Y–N (2.37 to 2.46 Å), 28.5 Y–Y (3.34 to 3.36 Å) and 23.3 Y–Hf (3.36 Å) bonds per nm², for the two new faces together.", "The slab's two sides end in the same planes, but their atoms may lie differently, so its energy and stress are their means, and any pair of numbers has one for each.", "The slab is bare and stoichiometric. A learned potential (PET-OMat) chose its cut and starting positions, from which r²SCAN relaxed it, with its middle held. A reconstruction may have been missed, and no other thickness was tried.", "The values leave out spin–orbit coupling."], "structure": {"cell": {"a": 6.677, "c": 16.497}, "sites": [["Y", "3a", 0, 0, 0], ["Y", "3b", 0, 0, 0.5], ["Y", "9d", 0.5, 0, 0.5], ["Hf", "9e", 0.5, 0, 0], ["N", "6c", 0, 0, 0.2578], ["N", "18h", 0.1606, 0.8394, 0.5895]], "relaxed_in": "r²SCAN", "starting_structure": "a calculated one from the Alexandria database", "slab": {"atoms": 32, "thickness_A": 11.0, "surface_cell": {"a": 6.68, "b": 6.68, "gamma": 120.0}}}, "values": {"mean_surface_energy_J_per_m2": 2.41, "work_function_eV": [3.47, 3.59], "mean_tensile_surface_stress_averaged_over_directions_N_per_m": 1.6, "outer_atoms_move_out_from_slab_middle_A": [{"Y": -0.18}, {"Y": -0.16}]}, "ground_state": {"method": "r²SCAN", "program": "dft", "energy_above_hull_meV_per_atom": 7, "magnetic_order": "none"}, "run_times": {"this_property": ["The learned potential PET-OMat, first guess at the structure, which DFT may not use (16 atoms): 8 s on 4 vCPUs (Intel Xeon).", "The learned potential PET-OMat, screening and relaxations of candidate slabs, 3 runs (at most 112 atoms): from 22 s (1 face) to 2.8 min (13 faces) on 16 vCPUs (AMD EPYC), summing to 3.5 min.", "r²SCAN relaxation in a fixed cell (48 atoms, 36 k-points, cell with vacuum, 6 steps): 7 s on one H100 GPU.", "r²SCAN single point, 2 runs: 98 s (16 atoms, 1,134 k-points) and 7.9 min (48 atoms, 81 k-points, cell with vacuum) on 4 vCPUs.", "r²SCAN relaxation in a fixed cell, 2 runs (32 atoms, 36 k-points, cell with vacuum): 75 s (5 steps) and 3.1 min (7 steps) on 16 vCPUs (Intel Xeon).", "r²SCAN single point, 4 runs: from 50 s (16 atoms, 972 k-points) to 2.8 min (32 atoms, 81 k-points, cell with vacuum) on 16 vCPUs (Intel Xeon), summing to 6.6 min.", "Together these used 4.5 vCPU-hours and 7 s of an H100.", "These runs were for 3 cuts of its faces together."]}}